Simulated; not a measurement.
{"formula": "Cs2PrNdS4", "space_group": "P2/m", "property": "refractive index and optical absorption", "method": {"name": "r²SCAN+rVV10 by independent particles, moved to HSE06's gap, without excitons, local fields, phonons or spin–orbit coupling", "program": "our DFT code", "known_error": "We have no test with 4f electrons held in the core, and in our tests on 54 other crystals with direct gaps over 1.2 eV, it missed the refractive index measured below the gap by 3% on average."}, "notes": ["The 4f electrons of Pr and Nd are held in the core, so every transition from or to them is missing, and the real crystal can absorb light below these onsets.", "The onsets share the error of HSE06's gap. In our tests on six semiconductors with 4f electrons in the core, HSE06's gap was narrower than the measured one, mostly an edge of absorption, by 0.35 eV on average and by up to 0.6.", "The remaining notes are on the crystal's structure and ground state.", "Pr and Nd are calculated as trivalent, with their 4f electrons held in the core, so those moments and levels are left out. Their PAW files are pslibrary's, regenerated with an added f projector that was set by agreement with VASP.", "The gap in r²SCAN+rVV10 is usually too narrow, but the 4f levels that are left out, above all Pr's and Tb's, can really lie inside a wide gap, and make the real one narrower still."], "structure": {"cell": {"a": 7.316, "b": 4.224, "c": 8.423, "beta": 106.83}, "sites": [["Cs", "1a", 0, 0, 0], ["Cs", "1e", 0.5, 0.5, 0], ["Pr", "1f", 0, 0.5, 0.5], ["Nd", "1g", 0.5, 0, 0.5], ["S", "2m", 0.2317, 0, 0.6897], ["S", "2n", 0.2722, 0.5, 0.311]], "relaxed_in": "r²SCAN+rVV10", "starting_structure": "a calculated one from the Alexandria database"}, "values": {"refractive_index_at_long_wavelengths": 2.18, "electronic_permittivity": 4.75, "refractive_index_at_589_nm": 2.29, "refractive_index_at_589_nm_by_polarisation": {"perpendicular to the ab plane": 2.22, "along b": 2.33, "along a": 2.33}, "birefringence_at_long_wavelengths": 0.079, "birefringence_at_589_nm": 0.101, "abbe_number": 13, "onset_of_direct_absorption_at_1_per_μm_eV": 3.35, "onset_above_band_gap_eV": 0.36, "onset_of_direct_absorption_at_10_per_μm_eV": 3.52, "direct_absorption_at_589_nm_per_μm": 0, "efficiency_of_an_ideal_solar_cell_0.5_μm_thick_by_direct_absorption_percent": 1.8}, "ground_state": {"method": "r²SCAN+rVV10", "program": "our DFT code", "energy_above_hull_meV_per_atom": 3, "magnetic_order_without_4f_moments": "none"}, "notes_on_the_results": {"notes": ["Every transition is moved up by 0.60 eV, which makes the least direct gap 3.00 eV, as in HSE06. That is also its band gap.", "The transition across r²SCAN+rVV10's least direct gap, at Γ, is forbidden or nearly so: its Kane energy 2|p|²/m is under 0.01 eV. The first transition at that point whose mean Kane energy is 1 eV or more lies 0.38 eV higher.", "Direct absorption that is under 1 per μm, but can still matter in a thick piece, begins at the least direct gap of 3.00 eV.", "The polarisations' onsets lie close together: their spread, from where one reaches 1 per μm to where all do, is 0.02 eV.", "Up to 10 eV, the mean ε₂, smoothed by 0.1 eV, has peaks of 5.2 at 4.4 eV and 9.1 at 7.4 eV.", "Sunlight (AM1.5G) offers 1.9 mA/cm² above the band gap of 3.00 eV, of which a film 500 nm thick on a mirror, with no reflection at its front, absorbs 0.7. With only the radiative loss of a perfect absorber with that gap, a film's efficiency would be 1.8%."]}, "run_times": {"this_property": ["Our DFT code, HSE06 single point with band energies (8 atoms, 48 k-points, bands at 5 k-points): 2.4 min on 16 vCPUs (Intel Xeon).", "Our DFT code, r²SCAN+rVV10 single point with independent-particle optics (8 atoms, 72 k-points, 36-point k-mesh for the optics, 86 bands, k·p interpolation between the k-points): 50 s on 4 vCPUs (Intel Xeon).", "Our DFT code, r²SCAN+rVV10 single point with independent-particle optics (8 atoms, 72 k-points, 1 k-point for the optics, 26 empty bands): 23 s on 4 vCPUs (Intel Xeon).", "Together these used 44 vCPU-minutes."]}}